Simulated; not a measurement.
{"formula": "Tl3PaPu3S8", "space_group": "R-3m", "property": "band gap", "method": {"name": "HSE06, without phonons or spin–orbit coupling", "program": "dft", "known_error": "We have no test on such magnets, and in our tests on four magnetic dioxides of actinides HSE06 missed the measured gap by 0.3 eV on average."}, "notes": ["Whether the gap is direct is judged in the zone of the magnetic cell, which is twice as large as the crystal's primitive cell and folds its bands.", "Spin–orbit coupling, which is left out, splits a partly filled f shell, and may change this gap markedly.", "The remaining notes are on the crystal's structure and ground state.", "Few compounds of Pa have been made, so a missing competing phase is likelier than usual.", "A partly filled 5f shell has several states in r²SCAN, and a calculation can end in one that is up to 0.1 eV per atom above the lowest, with another gap and another ranking of the magnetic orders.", "The ground state's moments on protactinium and plutonium are the spins alone, without the orbital moments that spin–orbit coupling brings. The real moments on protactinium and plutonium, and their order, may be quite different, or they may vanish.", "r²SCAN puts the filled 5f levels of protactinium and plutonium too high and the empty ones too low, so the real gap may be much wider than r²SCAN's.", "r²SCAN+rVV10 can choose the wrong magnetic order, or give one to a crystal that really has none."], "caution": "The crystal's structure or ground state is in some doubt; see the notes after the results.", "values": {"band_gap_eV": 1.81, "gap_type": "direct", "least_direct_gap_eV": 1.81, "band_gap_with_spin_orbit_eV": null}, "structure": {"cell": {"a": 8.19, "c": 22.161}, "sites": [["Tl", "9d", 0.5, 0, 0.5], ["Pa", "3a", 0, 0, 0], ["Pu", "9e", 0.5, 0, 0], ["S", "6c", 0, 0, 0.2671], ["S", "18h", 0.1615, 0.8385, 0.0661]], "relaxed_in": "r²SCAN+rVV10", "starting_structure": "a calculated one from the Alexandria database"}, "ground_state": {"method": "r²SCAN+rVV10", "program": "dft", "energy_above_hull_meV_per_atom": 36, "band_gap_eV": 0.2, "band_gap_with_spin_orbit_eV": 0.16, "magnetic_order": "antiferromagnetic", "kind_of_order_is_decided_in_this_method": false}, "notes_on_the_results": {"notes": ["HSE06 with spin–orbit coupling isn't set up here for magnets. The change that the coupling makes in r²SCAN+rVV10 would leave a gap of 1.76 eV, but what it does to this partly filled shell there needn't hold in HSE06.", "The remaining notes are on the crystal's structure and ground state.", "The magnetic order is undecided, since the lowest states are too close to rank with confidence.", "The ground state's band edges weren't searched for again with spin–orbit coupling, so its gap with that may be too wide."]}, "run_times": {"this_property": ["HSE06 single point with band energies, 2 runs (30 atoms, 16 k-points, bands at 2 k-points, spin-polarised): 8.5 to 18 min each on 32 vCPUs.", "PBEsol+U single point, 6 runs (30 atoms, 4 k-points, spin-polarised): 42 s to 13 min each on 4 vCPUs (Intel Xeon), summing to 48 min.", "PBEsol+U search for the lowest filling of the orbitals (30 atoms, 4 k-points, spin-polarised, light settings): 6.7 min on 4 vCPUs (Intel Xeon).", "Together these used 18 vCPU-hours."]}}